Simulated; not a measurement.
{"formula": "BiHfGe2O8", "space_group": "I-4m2", "property": "Bader charges", "method": {"name": "r²SCAN, with Bader's analysis of the density", "program": "our DFT code", "known_error": "In our tests on over 100 crystals, our DFT code's and VASP's mean charges of an element differed by 0.01 e in the median, and by about 0.3 e at most, in perchlorates, where our DFT code's match a calculation with all the electrons."}, "notes": ["Sites are numbered by element in the order of the structure's list, and are given only where an element's atoms differ by 0.05 e or more.", "A Bader charge is not an oxidation state: in a salt it's usually smaller, and in an alloy it also counts how the atoms share the space.", "Our own script averages the atoms' charges, and gives any maximum of the density on a bond between two like atoms of a non-metal or metalloid to those atoms.", "Electrons between the atoms, as in an electride, count as an atom's unless the density has a maximum there.", "The values leave out spin–orbit coupling."], "caution": "The crystal's structure or ground state is in some doubt; see the notes after the results.", "values": {"mean_charges_e": {"Bi": 2.36, "Hf": 2.81, "Ge": 2.46, "O": -1.26}, "charges_of_unlike_sites_e": {"O1": -1.29, "O2": -1.23}, "mean_basin_volumes_Å3": {"Bi": 13.7, "Hf": 9.7, "Ge": 8.1, "O": 13.6}}, "structure": {"cell": {"a": 6.826, "c": 6.376}, "sites": [["Bi", "2a", 0, 0, 0], ["Hf", "2c", 0, 0.5, 0.25], ["Ge", "2b", 0, 0, 0.5], ["Ge", "2d", 0, 0.5, 0.75], ["O", "8i", 0.1931, 0, 0.6815], ["O", "8i", 0.3229, 0, 0.0519]], "relaxed_in": "r²SCAN", "starting_structure": "a calculated one from the Alexandria database"}, "ground_state": {"method": "r²SCAN", "program": "our DFT code", "energy_above_hull_meV_per_atom": 96, "magnetic_order": "none"}, "notes_on_the_results": {"notes": ["The remaining notes are on the crystal's structure and ground state.", "The ground state's Fermi level lies about 0.7 eV below a gap of about 3.2 eV, with 1 hole between them for every 12 atoms.", "By the formula's charges, its Bi has a partly filled s shell, so in the real crystal those ions may split into two valences and open a gap. In our tests BaBiO₃, SrBiO₃ and BiO₂ were metals with one Bi site, but had gaps in lower forms with two."]}, "run_times": {"this_property": ["Our DFT code, r²SCAN single point with Bader charges (12 atoms, 576 k-points): 29 s on 4 vCPUs (AMD EPYC)."]}}